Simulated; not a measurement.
{"formula": "TlIO3", "space_group": "R3m", "property": "refractive index and optical absorption", "method": {"name": "r²SCAN by independent particles, moved to HSE06's gap, without excitons, local fields, phonons or spin–orbit coupling", "program": "dft", "known_error": "In our tests on 54 crystals with direct gaps over 1.2 eV, it missed the refractive index measured below the gap by 3% on average, while Abbe numbers were about a quarter too high, and absorption near the edge was often only half the measured."}, "notes": ["Local fields, which are strong in a molecule or a molecular ion, would lower the index most along its bonds, and can halve the birefringence. If p, d or f levels of Tl and I form a band edge, spin–orbit coupling mixes them, which can shrink the spread between polarisations.", "The onsets share the error of HSE06's gap. In our tests on ten halides of Tl or Pb, HSE06 without spin–orbit coupling missed the measured gap by 0.3 eV on average, either way.", "In our tests on five halides of Tl or Pb, HSE06's gap with the coupling was 0.4 to 1.0 eV narrower than the measured one.", "Coordinates of k are in the reciprocal axes of the conventional cell.", "The remaining notes are on the crystal's structure and ground state.", "The gap in r²SCAN is typically 20 to 30% too narrow, by our tests.", "With spin–orbit coupling a gap in r²SCAN is usually too narrow, so it needn't be nearer the real one than the gap without."], "caution": "Some of these results are doubtful; see the notes after them.", "values": {"refractive_index_at_long_wavelengths": 2.1, "electronic_permittivity": 4.42, "refractive_index_at_589_nm": 2.17, "refractive_index_at_589_nm_by_polarisation": {"across c": 2.24, "along c": 2.04}, "birefringence_at_long_wavelengths": 0.169, "birefringence_at_589_nm": 0.192, "abbe_number": 21, "onset_of_direct_absorption_at_1_per_μm_eV": 3.8, "onset_above_band_gap_eV": 0.0, "onset_of_direct_absorption_at_10_per_μm_eV": 4.42, "direct_absorption_at_589_nm_per_μm": 0, "efficiency_of_an_ideal_solar_cell_0.5_μm_thick_by_direct_absorption_percent": 0.2}, "measured": ["Measured on TlIO3 (phase not stated): refractive index 1.81 (at 1064 nm, along c, 298 K).", "Measured on TlIO3 (phase not stated): refractive index 2.04 (at 532 nm, in the basal plane, 298 K).", "Measured on TlIO3 (phase not stated): refractive index 1.96 (at 1064 nm, in the basal plane, 298 K)."], "structure": {"cell": {"a": 6.311, "c": 8.069}, "sites": [["Tl", "3a", 0, 0, 0], ["I", "3a", 0, 0, 0.4894], ["O", "9b", 0.186, 0.814, 0.2609]], "relaxed_in": "r²SCAN", "starting_structure": "a calculated one from the Materials Project"}, "ground_state": {"method": "r²SCAN", "program": "dft", "energy_above_hull_meV_per_atom": 0, "magnetic_order": "none"}, "notes_on_the_results": {"notes": ["Every transition is moved up by 0.70 eV, which makes the least direct gap 3.80 eV, as in HSE06. That is also its band gap.", "The transition across r²SCAN's least direct gap, at the zone-boundary point k = (0, 0, 1.5), is allowed: its Kane energy 2|p|²/m is 4.05 eV, as a mean over polarisations (6.1 across c and 0.00 along c). That is summed over the 2 transitions within about 0.03 eV of the lowest.", "Some polarisation reaches 1 per μm at 3.80 eV, and at 4.16 eV all of them do, a spread of 0.36 eV. By axis, it is first reached at 3.80 eV across c and 4.16 eV along c.", "Up to 11 eV, the mean ε₂, smoothed, has peaks of 5.8 at 5.7 eV and 6.5 at 8.0 eV.", "Spin–orbit coupling, which is left out, narrows the least direct gap by 0.25 eV, and may move the onsets by as much."]}, "run_times": {"this_property": ["HSE06 single point with band energies (5 atoms, 54 k-points, bands at 3 k-points): 9 s on 16 vCPUs (AMD EPYC).", "r²SCAN single point with independent-particle optics, 2 runs (5 atoms, 196 k-points): 5 s (1 k-point for the optics, 10 empty bands) and 40 s (19 empty bands) on 4 vCPUs (AMD EPYC).", "Together these used 5.4 vCPU-minutes."]}}